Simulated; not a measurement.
{"formula": "SrZnGaAl2", "space_group": "I4mm", "property": "relaxed structure and formation energy", "method": {"name": "r²SCAN", "program": "dft", "known_error": "On alloys and other crystals with few anions or none in our tests, it missed measured formation enthalpies by 0.05 eV per atom and volumes by 1.5% on average. Its competing phases and elements may have used any of our builds. Put on one zero, their energies agreed within 0.13 meV per atom in nine of ten, but about one magnetic run in fifty ended in another state."}, "notes": ["A learned potential took the relaxation's first steps, and DFT finished it. No distortion of lower symmetry was looked for, except any that an order of spins or orbitals brings, so the crystal may be unstable against one.", "The hull is built from a list of measured and predicted phases of these elements, in the same method. Most of those were relaxed by a learned potential and then loosely by DFT, which in a few left the potential's cell as it was.", "The states at the Fermi level are averaged over about 0.1 eV.", "Our list of phases has no other structure of this formula, so none was compared."], "values": {"formation_energy_eV_per_atom": -0.412, "energy_above_hull_meV_per_atom": 0, "cohesive_energy_eV_per_atom": 3.07, "band_gap_eV": 0.0, "states_at_fermi_level_per_eV_per_atom": 0.23, "unenhanced_sommerfeld_coefficient_mJ_per_K2_per_mol_of_atoms": 0.55, "density_g_per_cm3": 4.49, "volume_Å3_per_atom": 20.48, "magnetic_order": "none", "dimensions_of_bonding": 3, "is_polar": true, "nearest_neighbours_Å": {"Zn–Ga": 2.55, "Zn–Al": 2.61, "Sr–Ga": 3.25}, "neighbours": {"Sr": "4 Ga at 3.25 Å, 4 Zn at 3.27 Å and 8 Al (4 at 3.54 and 4 at 3.56 Å)", "Zn": "1 Ga at 2.55 Å, 4 Al at 2.61 Å and 4 Sr at 3.27 Å", "Ga": "1 Zn at 2.55 Å, 4 Al at 2.66 Å and 4 Sr at 3.25 Å", "Al": "2 Zn at 2.61 Å, 2 Ga at 2.66 Å, 4 Al at 3.00 Å and 4 Sr (2 at 3.54 and 2 at 3.56 Å) [distorted cuboctahedron]"}, "lowest_mixture_of_other_formulas": [{"formula": "SrGa2Al2", "space_group": "I4/mmm", "share_of_atoms": 0.5, "formation_energy_eV_per_atom": -0.433, "structure_is_from": "the Materials Project"}, {"formula": "SrZn2Al2", "space_group": "I4/mmm", "share_of_atoms": 0.5, "formation_energy_eV_per_atom": -0.329, "structure_is_by_analogy": true}], "energy_above_that_mixture_meV_per_atom": -30}, "structure": {"cell": {"a": 4.245, "c": 11.366}, "sites": [["Sr", "2a", 0, 0, 0], ["Zn", "2a", 0, 0, 0.3854], ["Ga", "2a", 0, 0, 0.6101], ["Al", "4b", 0, 0.5, 0.2511]], "relaxed_in": "r²SCAN", "before_relaxation": {"source": "a calculated one from the Open Quantum Materials Database", "space_group": "I4mm", "cell": {"a": 4.261, "c": 11.443}, "sites": [["Sr", "2a", 0, 0, 0], ["Zn", "2a", 0, 0, 0.3863], ["Ga", "2a", 0, 0, 0.6095], ["Al", "4b", 0, 0.5, 0.2512]]}}, "notes_on_the_results": {"notes": ["The formation energy is relative to fcc Sr (ferromagnetic in r²SCAN, unlike the real metal; the moments lower that metal by about 8 meV per Sr atom), hcp Zn, α-Ga and fcc Al.", "The relaxed crystal is itself among the listed phases, one from OQMD.", "No moments survive from a start with parallel spins."]}, "run_times": {"relaxation_and_ground_state": ["The learned potential PET-MAD, first guess at the structure, which DFT may not use (5 atoms): 15 s on 4 vCPUs (AMD EPYC).", "r²SCAN single point, 4 runs (5 atoms): from 6 s (288 k-points, light settings) to 10 s (288 k-points, spin-polarised, light settings) on 4 vCPUs (AMD EPYC), summing to 36 s.", "r²SCAN relaxation (5 atoms, 400 k-points, 6 steps): 16 s on 4 vCPUs (AMD EPYC).", "r²SCAN single point with band energies (5 atoms, 512 k-points, bands at 187 k-points): 17 s on 4 vCPUs (AMD EPYC).", "Together these used 5.6 vCPU-minutes."]}}